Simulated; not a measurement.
{"formula": "Mg2CdTeSe2", "space_group": "Cmc2_1", "property": "barrier to an ion's migration", "of": {"ion": "Mg", "charge": 2, "mechanism": "vacancy", "path": "the easiest"}, "method": {"name": "HSE06 in a supercell, on paths from nudged elastic bands in the learned potential PET-MAD", "program": "The DFT code, with UPET 0.3.1 and ASE 3.30 for the paths", "known_error": "In our tests on 21 barriers of charged defects in insulators, nearly all of them vacancies, HSE06 missed the measured one by 0.16 eV on average and was too low in 17, where r²SCAN missed by 0.13 eV."}, "notes": ["The barrier is the least energy, above the lowest form of one isolated vacancy, at which the hops that were found join into an endless path. The energy to make the vacancy, its binding to other defects, and zero-point motion are left out.", "The potential's own figures and the size corrections come from structures that the learned potential PET-MAD relaxed and DFT didn't. The potential was trained on r²SCAN, and has no notion of charge.", "Each energy has its own size correction, for the strain between the defect and its periodic copies, which the potential finds in a cell of 288 atoms. By a sum over point charges, the charge's interaction with its copies makes the barrier too high by about 0.6 eV divided by the static permittivity, which wasn't calculated.", "HSE06 samples the supercell's whole zone with one special k-point.", "The search follows a limited number of forms and hops, and can miss a lower path.", "Fixed settings of the search for hops, unless a run says otherwise: BFGS relaxes the defect's forms to 0.015 eV/Å or for 150 steps, whichever comes first. Each hop is first relaxed halfway along, in up to 5 of the roomiest ways past the atoms in between. Only hops that may bear on a barrier, and a few more, get a band, by one of those ways. Another way gets one only if its middle lies below that band's top, so a lower way can be missed. A band starts with 5 to 9 images between its ends, and has springs of 1 eV/Å² and the improved tangent. FIRE moves it to 0.3 eV/Å or for 25 steps, and then, with its top image climbing and looser limits for the others, to 0.04 eV/Å or for 80 steps. A band that passes a resting place is split there. A top image that hasn't settled is then moved on its own, by BFGS. A hop is given up if its ends relax to other places, if over 0.12 eV/Å is left on its top image, or if an atom jumps over 2.2 Å between images. In a larger cell BFGS relaxes each form and saddle to 0.01 eV/Å or for 110 steps, with a saddle kept from moving along its unstable mode, or along its band if none is found. It counts as lost there if its fastest atom's distance to one of its 4 nearest neighbours changes by over 0.3 Å. Any band still running 120 minutes into the search is stopped, and so is any relaxation at 180 minutes.", "Fixed settings of the denser bands in PET-MAD: up to 12 hops that still have no saddle, and may decide the easiest path or the barrier that was asked for, get such bands from two starts, and keep the lower. Those have 7 to 35 images between their ends, whatever number the run has set, and springs of 5 eV/Å². FIRE moves them whole for up to 250 steps, and only then do their top images climb, by BFGS. They are given up 220 minutes into the search, and in this potential the search's other two limits on time are 180 minutes longer than usual.", "Fixed settings of DFT's correction of a hop: it takes up to 10 quasi-Newton steps, which start from the potential's force constants and move no atom over 0.2 Å. They end once the next is predicted to change the energy by under 0.02 eV, or 0.06 after the last that is allowed, and that change is added. A saddle whose first forces reach 0.15 eV/Å (rms) is also tested by a step off it, if any step is left. HSE06 takes its own such steps after the semilocal functional's, from that one's geometry and force constants wherever it has settled the cell.", "The values leave out spin–orbit coupling.", "The remaining notes are on the crystal's structure and ground state.", "The gap in r²SCAN+rVV10 is typically 20 to 30% too narrow, by our tests.", "With spin–orbit coupling a gap in r²SCAN+rVV10 is usually too narrow, so it needn't be nearer the real one than the gap without."], "values": {"barrier_eV": 0.77, "path_crosses_the_crystal": "along b", "hops_calculated_in_DFT": [{"between": "two Mg sites", "length_Å": 4.2, "direction": "in the ab plane", "saddle_above_the_lowest_form_eV": 0.77}], "neighbours_of_the_moving_ion": {"at_the_limiting_saddle": "2 Se at 2.46 to 2.61 Å and 1 Te at 2.91 Å", "nearest_other_atom_there": "Se at 3.02 Å", "nearest_Se_there_had_they_not_moved": "2.17 to 2.62 Å", "nearest_Se_when_it_is_on_its_lattice_site": "3 at 2.57 Å"}, "size_correction_in_the_barrier_eV": 0.02, "by_the_learned_potential_alone": {"barrier_eV": 0.71, "energies_along_the_limiting_hop_without_size_correction_eV": [0.01, 0.26, 0.6, 0.66, 0.68, 0.69, 0.55, 0.18, 0.01], "limiting_hop_bows_by_Å": 0.8}}, "structure": {"cell": {"a": 13.077, "b": 7.498, "c": 7.064}, "sites": [["Mg", "8b", 0.1778, 0.156, 0], ["Cd", "4a", 0, 0.3163, 0.4743], ["Te", "4a", 0, 0.3206, 0.8734], ["Se", "8b", 0.1733, 0.1613, 0.3641]], "relaxed_in": "r²SCAN+rVV10", "starting_structure": "a calculated one from the Alexandria database"}, "ground_state": {"method": "r²SCAN+rVV10", "program": "dft", "energy_above_hull_meV_per_atom": 57, "magnetic_order": "none"}, "notes_on_the_results": {"notes": ["The supercell has 48 atoms and repeats every 10.3 Å, with the crystal's lattice held. The vacancy is made by removing Mg²⁺, against a uniform background charge, so no polaron goes with it. The lattice is r²SCAN+rVV10's, and HSE06's own could give another barrier. Nothing is added to HSE06 for the dispersion forces that the ground state's method has. The potential has no notion of charge, so its own energies may be those of another charge.", "For comparison, r²SCAN+rVV10 by the DFT code puts the limiting saddle 0.74 eV above the same form of the vacancy, with the same correction for the cell's size, where HSE06 has 0.77.", "On the vacancy and the saddle as r²SCAN+rVV10 had relaxed them, HSE06 found forces of 0.02 and 0.05 eV/Å (rms), for which the change from relaxing, under 0.02 eV, was only estimated.", "Of 6 candidate hops, the potential has a finished band for 4. With no correction for the cell's size, it has the limiting hop's top at 0.69 eV. The lowest hops that this calculation left to the potential are one of 4.25 Å, with its top at 0.96 eV; one of 4.24 Å in the bc plane, at 1.10 eV; one of 4.65 Å along a, at 1.20 eV. Those with no finished band include one of 6.29 Å, whose roughly relaxed middle lies at 1.83 eV.", "HSE06's barrier was sought only for the easiest path. In the semilocal functional, the easiest path takes 0.74 eV, and joining hops into one network in all three directions takes 1.14 eV, by a calculation that rests partly on structures which only the potential relaxed.", "In the supercell the potential has 0.69 eV for the saddle that limits its own easiest path, and on the same structures, with no atom moved, a second potential, PET-OMat, has 0.62 eV."]}, "run_times": {"this_property": ["HSE06 single point, 3 runs: from 33 s (12 atoms, 3×3×3 k-mesh) to 2.2 min (47 atoms, 1 k-point, charged cell) on 16 vCPUs (Intel Xeon), summing to 4.1 min.", "r²SCAN+rVV10 single point, 5 runs: from 15 s to 50 s (both of those: 47 atoms, 1 k-point, charged cell) on 4 vCPUs, summing to 2.1 min.", "The learned potential PET-MAD, relaxations and nudged elastic bands for a vacancy's hops, then single points of the smaller cell in PET-OMat (47 atoms, at least 4 paths, minima and saddles relaxed again with 287 atoms): 4.0 min on 16 vCPUs (AMD EPYC).", "The learned potential PET-MAD, finite-difference Hessian to precondition DFT's steps, 2 runs (47 atoms): 28 to 29 s each on 4 vCPUs (AMD EPYC).", "Together these used 2.4 vCPU-hours."]}}